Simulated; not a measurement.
{"formula": "Hf0.25Mg0.75B2", "space_group": "P6/mmm", "property": "random alloy", "of": {"alloy": "Hf1-xMgxB2", "x": 0.75}, "method": {"name": "r²SCAN on a special quasirandom cell of 60 atoms, at 0 K and without the entropy of mixing", "program": "The DFT code, and icet 4.0 for the arrangement", "known_error": "We have no test on such alloys, and in our tests on eight alloys of two metals, the mixing energy missed the measured or fitted one by 17 meV per atom on average, and by 48 in Cu–Au."}, "notes": ["Neither end member was found to have moments, and the cell was calculated without spin.", "The distances are means over each shared site's 12 nearest atoms.", "The formation energy is relative to hcp Hf, hcp Mg and α-rhombohedral B."], "values": {"mixing_energy_meV_per_atom": 23.3, "interaction_parameter_eV_per_shared_site": 0.373, "formation_energy_eV_per_atom": -0.381, "density_g_per_cm3": 4.84, "volume_Å3_per_atom": 9.66, "volume_above_vegards_law_percent": 0.3, "mean_nearest_neighbour_distances_Å": {"Hf–B": 2.49, "Mg–B": 2.5}}, "structure": {"cell": {"a": 3.092, "c": 3.499}, "sites": [[{"Hf": 0.25, "Mg": 0.75}, "1a", 0, 0, 0], ["B", "2d", "1/3", "2/3", 0.5]], "relaxed_in": "r²SCAN", "starting_structure": "one between the relaxed HfB2 and MgB2, both begun in the structure of HfB2, which is a measured one from the Crystallography Open Database"}, "ground_state": {"method": "r²SCAN", "program": "dft", "energy_above_hull_meV_per_atom": 23}, "notes_on_the_results": {"notes": ["The mixing energy takes the end members on the cell's own k-points, and would be 23.2 meV per atom with them on their usual meshes. In our tests on small cells of metals, the k-points left errors of up to 4 meV per atom in the mixing energy.", "The structure is the supercell's average, in HfB2's symmetry, and the atoms lie up to 0.07 Å from its sites. A learned potential took the relaxation's first steps, and DFT finished it."]}, "run_times": {"this_property": ["r²SCAN single point, 10 runs (3 atoms): from 4 s (448 k-points, spin-polarised) to 43 s (3,600 k-points) on 4 vCPUs (AMD EPYC), summing to 2.0 min.", "r²SCAN single point (60 atoms, 180 k-points): 2.7 min on 16 vCPUs (AMD EPYC).", "r²SCAN relaxation, 5 runs (3 atoms): from 5 s (1,584 k-points, 5 steps) to 15 s (8,379 k-points, 5 steps) on 4 vCPUs, summing to 39 s.", "r²SCAN relaxation, 2 runs: 7 s (3 atoms, 9,196 k-points, 7 steps) and 2.1 min (60 atoms, 80 k-points, 5 steps) on 16 vCPUs (AMD EPYC).", "r²SCAN single point with band energies, 2 runs (3 atoms, bands at 500 k-points): 7 s (1,617 k-points) and 7 s (1,859 k-points) on 4 vCPUs (AMD EPYC).", "r²SCAN single point with density of states (3 atoms, 5,508 k-points): 9 s on 4 vCPUs (AMD EPYC).", "r²SCAN+SOC single point with density of states (3 atoms, 5,508 k-points): 8 s on 16 vCPUs (AMD EPYC).", "The learned potential PET-MAD, first guess at the structure, which DFT may not use (3 atoms): 12 s on 4 vCPUs (AMD EPYC).", "The learned potential PET-MAD, relaxations of the shaken end members, with the choice of their supercell (60 atoms): 32 s on 4 vCPUs (Intel Xeon).", "icet and the learned potential PET-MAD, search for a special quasirandom structure, and its relaxation to start DFT from (60 atoms): 25 s on 4 vCPUs (Intel Xeon).", "Together these used 97 vCPU-minutes.", "Of these, the runs added for a random alloy's supercell (methods run: r²SCAN, a learned potential) used 95 vCPU-minutes.", "A calculation may also rest on runs that weren't added for it.", "Its runs, timed or not, include those on its pure end members."]}}